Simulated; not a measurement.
{"formula": "InGaSiF6", "space_group": "P3m1", "property": "large polarons", "method": {"name": "r²SCAN, by Fröhlich's model and Feynman's solution of it, from the band masses, the Born charges and the vibrations at Γ", "program": "dft", "known_error": "In our tests on six simple semiconductors and halides, the electrons' coupling lay within 20% of the value that follows from measurements in five (listed by Devreese, arXiv:cond-mat/0004497) and was half of it in CuCl (whose measured phonon we took from memory), and holes, edges of d or f bands and compounds of Pb, Bi or Po weren't tested."}, "notes": ["Spin–orbit coupling is left out. Where an edge is made of the levels of In, other than s levels, it can change that carrier's mass severalfold, and the other values change with the mass.", "Masses are in electron masses, at the polar phonons' energy from each band edge, and α is the Fröhlich coupling. The model leaves out short-range forces, which can trap a carrier whatever its α.", "Here k is in the reciprocal vectors of the cell that is given.", "The remaining notes are on the crystal's structure and ground state.", "The gap of a halide in r²SCAN is typically 25 to 35% too narrow, by our tests."], "structure": {"cell": {"a": 5.654, "c": 5.002}, "sites": [["In", "1a", 0, 0, 0], ["Ga", "1b", "1/3", "2/3", 0.4534], ["Si", "1c", "2/3", "1/3", 0.5932], ["F", "3d", 0.5236, 0.4764, 0.7876], ["F", "3d", 0.8091, 0.1909, 0.401]], "relaxed_in": "r²SCAN", "starting_structure": "a calculated one from the Alexandria database"}, "values": {"electron_frohlich_coupling": null, "electron_polaron_binding_meV": null, "electron_polaron_mass_m_e": null, "hole_frohlich_coupling": 12.8, "hole_polaron_binding_meV": null, "hole_polaron_mass_m_e": null, "mean_longitudinal_polar_phonon_meV": 29}, "ground_state": {"method": "r²SCAN", "program": "dft", "energy_above_hull_meV_per_atom": 71, "magnetic_order": "none"}, "notes_on_the_results": {"notes": ["ε∞ is 2.86 and ε₀ is too large to be sure of, and 1/ε∞ − 1/ε₀, as a mean over directions, is 0.324. The longitudinal polar modes that screen most lie between 18 and 95 meV. One mean stands for them only roughly.", "Electrons, at K: the conductivity mass is 0.63, and α uses ⟨√m⟩² = 0.64. Summed over the polar modes, α is 5.91, and with a mean phonon of 29 meV the length √(ħ/2mω) is 14.4 Å. The polaron is bound by 191 meV, and its mass is 4.2. The polaron's binding and mass are unsure, since so strongly coupled a carrier may well trap itself and hop, which a large polaron's model doesn't describe. None of these numbers for the electrons counts as a value, since in r²SCAN another valley at a point near k = (0, 0.44, 0.45), or a flat stretch of the band, lies within 0.05 eV of their edge, and the model leaves that out.", "Holes, at K: the conductivity mass is 2.7, and α uses ⟨√m⟩² = 2.9. Summed over the polar modes, α is 12.76, and with a mean phonon of 29 meV the length √(ħ/2mω) is 6.7 Å. The polaron is bound by 577 meV, and its mass is 1600. With the band's anisotropy, the coupling is taken to add to the polaron's mass as α = 14.06 would in a round band. By direction and band, the masses run from about 2.0 to 7.2 or more, so one mass stands for them only roughly. The polaron's binding and mass count as no value, since so strongly coupled a carrier may well trap itself and hop, which a large polaron's model doesn't describe."]}, "run_times": {"this_property": ["r²SCAN DFPT Γ-point phonons, permittivity and Born charges with their ground state (9 atoms, 80 k-points, further k-points of its own for the field's response): 14 s on 16 vCPUs (AMD EPYC).", "r²SCAN single point with band energies, 7 runs (9 atoms, 80 k-points): from 4 s (bands at 1 k-point) to 18 s (bands at 71 k-points) on 4 vCPUs, summing to 80 s.", "Together these used 9.1 vCPU-minutes."]}}